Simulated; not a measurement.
{"material": "amorphous In₅₉Sn₂₃Si₁₈ oxide", "family": "amorphous oxide semiconductors", "design": {"base": "In", "second": "Sn", "second_percent": 23, "third": "Si", "third_percent": 18, "fourth": null, "fourth_percent": 0}, "nominal_atomic_percent": {"In": 21.81, "O": 63.03, "Si": 6.65, "Sn": 8.5}, "method": "One cell of this glass, which learned potentials quenched from the melt and DFT then relaxed. One cell's values scatter about the glass's. Springs kept the hot anions from pairing. So fast a quench leaves more disorder than a real glass has, and the composition may really crystallise or unmix. VASP then calculated the cells in r²SCAN+rVV10 at one k-point, without spin. A cell counts as relaxed if no force is over 0.15 eV/Å. A learned potential proposes how the ions follow a strain or a field, and directions in which it slides are pinned. That can leave one cell's modulus a fifth too high. The moduli are Voigt's averages, an upper bound. Neighbours are counted within 1.32 times the cation's usual distance to its three nearest anions, and their means are over the cations. The mean bond length averages each kind of bond's median. The formation energy is from the elements' crystals and molecules, whose runs had their own cutoff and k-meshes, with no correction. The electrons' responses are plain r²SCAN's. The spectrum is of independent electrons on a finer mesh, with the empty bands raised by HSE06's shift. Tauc's line is fitted where α is 30,000 to 200,000 per cm, and no gap is given where it ends well below the cells' lowest transitions. The index is at 633 nm, from ε∞ in a finite field, with that spectrum's dispersion.", "check_against_measurements": {"summary": "Against measurements on dense films and bulk glasses of oxides and oxynitrides, this method's mean error, and its root-mean-square error in a change, were: density 1% low and 5% (45 cases); Young's modulus 18% low and 21% (29 cases); index 1% high and 3% (34 cases); dielectric constant κ 3% low and 37% (76 cases); Tauc gap 13% low and 23% (31 cases, and 1 with no value). Over amorphous materials of all sorts, they were 1% high and 2% for 50 bond lengths, and 1% high and 13% for 53 coordination numbers. No formation energy or thermal conductivity was compared.", "properties": {"density": {"bar": "met", "least_change_taken_as_resolved": "12%"}, "Young's modulus": {"bar": "missed, with an error in a change of 21% (23% among films), against a bar of 11% and 64% for predicting no change", "least_change_taken_as_resolved": "26%"}, "refractive index": {"bar": "missed, with an error in a change of 4.1% among films, against a bar of 3.5% and 19% for predicting no change", "least_change_taken_as_resolved": "7%"}, "dielectric constant κ": {"bar": "missed, with an error in a change of 37% (45% among films), against a bar of 15% and 90% for predicting no change", "least_change_taken_as_resolved": "57%"}, "mean bond length": {"bar": "missed, with an error in a change of 2.7% among films, against a bar of 2% and 22% for predicting no change", "least_change_taken_as_resolved": "4%"}, "mean coordination number": {"bar": "missed, with an error in a change of 13% (15% among films), against a bar of 10% and 69% for predicting no change", "least_change_taken_as_resolved": "17%"}}}, "atoms_in_the_cell": {"In": 22, "O": 63, "Si": 6, "Sn": 9}, "density_g_per_cm3": 6.241, "youngs_modulus_gpa": 108.987, "mean_coordination": 5.459, "mean_bond_length_angstrom": 2.077, "formation_energy_ev_per_atom": -1.998, "bulk_modulus_gpa": 117.056, "shear_modulus_gpa": 40.521, "failures": [], "structure_from_the_learned_potential": {"cubic_cell_side_angstrom": 10.843, "positions_angstrom": {"In": [[7.557, 5.791, 5.214], [9.016, 8.807, 8.779], [0.832, 10.281, 5.443], [1.744, 4.281, 5.62], [8.365, 6.366, 0.272], [2.078, 6.779, 2.932], [3.695, 8.651, 5.005], [8.873, 0.794, 2.773], [7.719, 4.339, 2.611], [3.268, 5.098, 0.403], [3.269, 9.546, 8.043], [8.876, 3.061, 10.665], [0.814, 7.884, 10.411], [4.011, 9.136, 0.361], [6.573, 2.967, 6.382], [3.176, 1.878, 10.127], [8.41, 0.36, 6.211], [5.944, 1.799, 1.097], [8.6, 8.245, 3.327], [0.227, 2.165, 7.751], [6.135, 0.498, 9.073], [0.947, 3.167, 2.177]], "O": [[10.506, 6.211, 7.008], [10.66, 9.581, 9.653], [6.603, 8.692, 3.524], [3.613, 7.764, 6.926], [7.259, 10.75, 1.606], [10.229, 2.356, 3.493], [2.209, 5.147, 7.556], [4.089, 1.092, 8.209], [7.309, 0.204, 4.358], [9.537, 1.575, 9.168], [10.734, 3.411, 5.954], [1.494, 1.009, 9.21], [4.616, 3.394, 0.03], [2.445, 1.925, 1.303], [8.043, 4.588, 6.824], [7.241, 6.338, 3.118], [8.457, 8.322, 1.192], [9.914, 9.88, 3.73], [4.601, 5.907, 9.296], [10.671, 2.4, 0.586], [2.162, 2.396, 6.818], [9.272, 7.219, 4.966], [7.654, 7.182, 8.416], [4.628, 4.86, 2.384], [6.345, 4.022, 4.503], [5.919, 8.512, 0.883], [7.992, 4.695, 9.589], [0.659, 7.915, 1.664], [10.76, 4.235, 8.724], [3.659, 7.103, 1.093], [7.801, 2.435, 1.851], [2.433, 3.125, 3.877], [9.81, 6.938, 9.699], [10.424, 0.526, 6.608], [4.561, 10.332, 3.676], [10.352, 10.727, 1.351], [1.652, 6.113, 9.932], [6.845, 2.376, 10.082], [6.434, 5.634, 0.637], [0.982, 6.197, 4.77], [4.872, 2.018, 2.865], [1.71, 5.058, 1.839], [7.584, 9.868, 10.02], [2.864, 10.699, 6.309], [9.08, 4.577, 4.198], [2.262, 3.739, 9.813], [1.464, 0.487, 3.699], [8.417, 2.283, 5.353], [5.373, 4.005, 7.762], [8.086, 9.327, 7.004], [2.68, 10.097, 1.652], [5.568, 9.521, 5.777], [4.764, 0.408, 10.796], [1.808, 8.732, 4.032], [5.92, 6.642, 6.283], [9.206, 4.756, 1.195], [2.525, 9.001, 9.815], [4.077, 7.18, 3.665], [4.538, 2.076, 5.664], [6.952, 1.207, 7.371], [0.407, 8.502, 6.331], [3.739, 4.952, 5.469], [5.305, 9.37, 8.609]], "Si": [[9.629, 3.181, 4.798], [6.068, 10.017, 4.266], [1.439, 4.842, 8.969], [3.465, 1.448, 6.716], [7.291, 9.409, 0.714], [10.777, 7.093, 5.703]], "Sn": [[0.84, 9.737, 2.495], [10.815, 0.629, 10.408], [9.117, 5.557, 8.172], [4.218, 5.733, 7.284], [4.398, 3.697, 4.001], [5.407, 6.75, 2.188], [6.349, 8.31, 7.274], [3.234, 0.863, 2.821], [5.94, 4.39, 9.696]]}}, "structure_relaxed_by_dft": {"cubic_cell_side_angstrom": 10.828, "positions_angstrom": {"In": [[7.551, 5.794, 5.212], [9.019, 8.787, 8.742], [0.82, 10.27, 5.431], [1.745, 4.273, 5.608], [8.356, 6.363, 0.277], [2.078, 6.772, 2.935], [3.68, 8.655, 5.004], [8.858, 0.803, 2.772], [7.712, 4.334, 2.608], [3.266, 5.094, 0.407], [3.236, 9.531, 8.036], [8.869, 3.054, 10.645], [0.804, 7.865, 10.409], [4.006, 9.122, 0.357], [6.56, 2.961, 6.368], [3.176, 1.869, 10.109], [8.399, 0.353, 6.187], [5.944, 1.788, 1.092], [8.598, 8.233, 3.317], [0.228, 2.165, 7.741], [6.127, 0.491, 9.054], [0.945, 3.165, 2.171]], "O": [[10.492, 6.194, 7.006], [10.64, 9.565, 9.647], [6.596, 8.678, 3.513], [3.601, 7.749, 6.923], [7.256, 10.741, 1.589], [10.219, 2.359, 3.486], [2.205, 5.134, 7.549], [4.085, 1.087, 8.192], [7.296, 0.211, 4.337], [9.52, 1.566, 9.152], [10.716, 3.415, 5.954], [1.496, 0.99, 9.189], [4.611, 3.388, 0.028], [2.445, 1.925, 1.293], [8.028, 4.575, 6.816], [7.246, 6.34, 3.106], [8.458, 8.316, 1.186], [9.9, 9.878, 3.743], [4.592, 5.904, 9.29], [10.656, 2.389, 0.589], [2.16, 2.393, 6.803], [9.262, 7.226, 4.974], [7.63, 7.162, 8.409], [4.619, 4.864, 2.377], [6.348, 4.023, 4.488], [5.917, 8.497, 0.876], [7.976, 4.686, 9.579], [0.645, 7.896, 1.676], [10.731, 4.222, 8.722], [3.648, 7.103, 1.1], [7.796, 2.436, 1.842], [2.437, 3.107, 3.868], [9.797, 6.925, 9.681], [10.407, 0.534, 6.597], [4.548, 10.322, 3.667], [10.324, 10.708, 1.353], [1.65, 6.099, 9.931], [6.838, 2.365, 10.057], [6.425, 5.633, 0.637], [0.987, 6.193, 4.772], [4.869, 2.019, 2.852], [1.709, 5.051, 1.845], [7.579, 9.846, 9.984], [2.862, 10.682, 6.288], [9.078, 4.585, 4.191], [2.249, 3.718, 9.802], [1.462, 0.496, 3.692], [8.403, 2.28, 5.336], [5.358, 3.997, 7.753], [8.071, 9.304, 6.98], [2.667, 10.084, 1.647], [5.567, 9.504, 5.77], [4.754, 0.397, 10.783], [1.795, 8.72, 4.035], [5.908, 6.631, 6.279], [9.205, 4.749, 1.193], [2.509, 8.975, 9.807], [4.08, 7.177, 3.674], [4.541, 2.07, 5.647], [6.939, 1.193, 7.347], [0.417, 8.497, 6.353], [3.741, 4.939, 5.46], [5.274, 9.352, 8.604]], "Si": [[9.617, 3.183, 4.791], [6.056, 10.003, 4.256], [1.431, 4.83, 8.962], [3.464, 1.441, 6.697], [7.289, 9.395, 0.7], [10.768, 7.089, 5.708]], "Sn": [[0.834, 9.723, 2.494], [10.802, 0.623, 10.393], [9.097, 5.547, 8.163], [4.207, 5.728, 7.275], [4.401, 3.694, 3.985], [5.405, 6.755, 2.194], [6.328, 8.298, 7.278], [3.224, 0.872, 2.816], [5.932, 4.384, 9.682]]}}, "run_times": ["melt and quench on the learned potential PET-MAD-S 1.6 (with VASP's single points, to correct its pressure), 6 runs (100 to 103 atoms): 2,034 to 5,401 s each on 16 vCPUs (AMD EPYC, Intel Xeon).", "r²SCAN+rVV10 relaxation in VASP, 6 runs (100 to 103 atoms): 450 to 2,892 s each on 16 vCPUs (AMD EPYC, Intel Xeon).", "r²SCAN response to a field in VASP, 4 runs (100 to 103 atoms): 2,196 to 3,029 s each on 16 vCPUs (AMD EPYC).", "r²SCAN+rVV10 force constants in VASP, 4 runs (100 to 103 atoms): 766 to 1,273 s each on 16 vCPUs (AMD EPYC, Intel Xeon).", "r²SCAN+rVV10 elastic constants in VASP, 6 runs (100 to 103 atoms): 1,210 to 1,951 s each on 16 vCPUs (AMD EPYC, Intel Xeon).", "HSE06 levels in VASP, 4 runs (100 to 103 atoms): 155 to 329 s each on 16 vCPUs (AMD EPYC, Intel Xeon).", "r²SCAN optical spectrum in VASP, 4 runs (100 to 103 atoms): 823 to 2,220 s each on 16 vCPUs (AMD EPYC, Intel Xeon)."]}